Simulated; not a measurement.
{"formula": "NpH2Br", "space_group": "R-3m", "property": "one free layer's structure and bands, and the energy to peel it off the crystal", "method": {"name": "r²SCAN+rVV10, with HSE06 for the gap that is marked so", "program": "dft", "known_error": "Layers with moments or a Hubbard U are all but untested against measurement, and in our tests of r²SCAN+rVV10 on others its exfoliation energies lay within the wide scatter of measurements for three crystals and 35% under the one measurement for a fourth, the gaps of 11 monolayers were on average a fifth narrower than tunnelling spectra give on a substrate (which itself narrows them), and the ionisation energies of three dichalcogenides were within 0.15 eV of the usual values on a substrate, so that with the narrow gaps their affinities came out 0.4 to 0.6 eV too large, while wide-gap BN's ionisation energy was 1.5 eV too small. Those tests were all without HSE06."}, "notes": ["Here k is in the reciprocal vectors of the layer's cell.", "The f electrons may fill other orbitals in each run in HSE06 or with spin–orbit coupling, which isn't checked, so those gaps are less sure.", "The layer's other figures leave out spin–orbit coupling.", "The free layer keeps the order of spins that it has within the crystal, and no other was tried.", "The crystal's spins or orbitals distort it. The bulk structure given here averages that out, but the layer keeps it, and its strain and contacts are counted from the distorted crystal.", "The shortest contact between the crystal's layers is Br–Br.", "The layer was relaxed with about 14 Å of vacuum between its images, keeping its symmetry, and wasn't tested for distortions or unstable vibrations. Its cell is converged to about 0.3% by its stress, with any steps made between relaxations in fixed cells.", "The space group and the ground state are the bulk crystal's, as are the sizes of the errors in the later notes, though their warnings about the method hold for the layer too.", "The remaining notes are on the crystal's structure and ground state.", "A partly filled 5f shell has several states in r²SCAN, and a calculation can end in one that is up to 0.1 eV per atom above the lowest, with another gap and another ranking of the magnetic orders.", "The ground state's moments on neptunium are the spins alone, without the orbital moments that spin–orbit coupling brings. The real moments on neptunium, and their order, may be quite different, or they may vanish.", "r²SCAN puts the filled 5f levels of neptunium too high and the empty ones too low, so the real gap may be much wider than r²SCAN's.", "With spin–orbit coupling a gap in r²SCAN+rVV10 is usually too narrow, so it needn't be nearer the real one than the gap without.", "r²SCAN+rVV10 can choose the wrong magnetic order, or give one to a crystal that really has none."], "caution": "Some of these results are doubtful; see the notes after them.", "values": {"exfoliation_energy_meV_per_Å2": 15.3, "exfoliation_energy_meV_per_atom": 25, "layer_band_gap_eV": 1.33, "layer_gap_is_direct": false, "layer_least_direct_gap_eV": 1.46, "layer_valence_top_at": "a point near k = (0.15, −0.07)", "layer_conduction_bottom_at": "k = (0, 0.5)", "layer_band_gap_hse06_eV": 2.68, "layer_band_gap_with_spin_orbit_eV": 1.18, "layer_ionisation_energy_eV": 5.23, "layer_electron_affinity_eV": 3.9, "layer_magnetic_order": "antiferromagnetic", "layer_thickness_between_outermost_nuclei_Å": 7.28, "layer_strain_when_freed_percent": 0.0, "layer_spacing_in_the_crystal_Å": 10.4, "shortest_contact_between_layers_Å": 3.84}, "structure": {"free_layer": {"layer_group_in_its_standard_setting": "c2/m11", "cell": {"a": 3.862, "b": 3.875, "gamma": 119.89}, "columns": ["element", "x", "y", "height_Å", "moment_within_its_sphere_μB"], "atoms": [["Np", 0.3351, 0.6702, -1.643, 3.22], ["Np", 0.6649, 0.3298, 1.643, -3.22], ["H", 0.0051, 0.0103, -1.43, 0.0], ["H", 0.6747, 0.3494, -0.661, 0.0], ["H", 0.3253, 0.6506, 0.661, 0.0], ["H", 0.9949, 0.9897, 1.43, 0.0], ["Br", 0.6642, 0.3284, -3.642, -0.02], ["Br", 0.3358, 0.6716, 3.642, 0.02]], "relaxed_in": "r²SCAN+rVV10"}, "bulk_crystal": {"cell": {"a": 3.871, "c": 31.203}, "sites": [["Np", "6c", 0, 0, 0.114], ["H", "6c", 0, 0, 0.1878], ["H", "6c", 0, 0, 0.4541], ["Br", "6c", 0, 0, 0.2833]], "relaxed_in": "r²SCAN+rVV10", "starting_structure": "a calculated one, made by putting other elements into a structure from the Materials Project or the Crystallography Open Database and relaxing it with the learned potential PET-OMat"}}, "ground_state": {"method": "r²SCAN+rVV10", "program": "dft", "energy_above_hull_meV_per_atom": 4, "magnetic_order": "antiferromagnetic"}, "notes_on_the_results": {"notes": ["Where the edges lie is less sure than the gap, since other valleys may come close.", "In HSE06, by the DFT code, at the same positions and without spin–orbit coupling, the layer's gap is 2.68 eV. That is from a start with the d or f orbitals filled another way, which ends 10 meV per atom below the usual start, with no atom moved. The crystal's gap in HSE06 is 2.67 eV.", "In the DFT code's r²SCAN+rVV10, the layer's gap is 1.18 eV with spin–orbit coupling and 1.33 eV without. The run with the coupling was started with the spins along the layer's normal.", "Another pattern of opposed spins may be lower in the crystal.", "The layer keeps about the crystal's gap, which suggests that its f electrons fill the same orbitals. If they don't, the exfoliation energy may be far off.", "The remaining notes are on the crystal's structure and ground state.", "A distortion to a lower symmetry strains the crystal by up to 0.3% and shifts atoms by up to 0.06 Å, which is averaged out in the structure that is given."]}, "run_times": {"this_property": ["r²SCAN+rVV10 single point, 6 runs (8 atoms, spin-polarised): from 1.9 min to 2.8 min (both of those: 108 k-points) on 4 vCPUs (Intel Xeon), summing to 13 min.", "r²SCAN+rVV10 single point (8 atoms, 108 k-points, spin-polarised): 56 s on 16 vCPUs (Intel Xeon).", "r²SCAN+rVV10 relaxation in a fixed cell, 2 runs (8 atoms, spin-polarised): 30 s (108 k-points, 2 steps) and 68 s (36 k-points, cell with vacuum, 5 steps) on 16 vCPUs (Intel Xeon).", "r²SCAN+rVV10 single point with band energies, 4 runs (8 atoms, 36 k-points, spin-polarised, cell with vacuum): from 21 s (bands at 75 k-points) to 72 s (bands at 26 k-points) on 16 vCPUs, summing to 3.0 min.", "r²SCAN+rVV10 single point with band energies (8 atoms, 25 k-points, bands at 13 k-points, spin-polarised, cell with vacuum): 99 s on 4 vCPUs (Intel Xeon).", "HSE06 single point with band energies, 4 runs (8 atoms, bands at 8 k-points, spin-polarised): from 99 s (54 k-points) to 6.0 min (27 k-points, cell with vacuum) on 16 vCPUs, summing to 15 min.", "PBEsol+U single point, 4 runs (8 atoms, spin-polarised): from 9 s to 26 s (both of those: 30 k-points) on 4 vCPUs, summing to 75 s.", "PBEsol+U search for the lowest filling of the orbitals, 2 runs (8 atoms, spin-polarised, light settings): 24 s (30 k-points) and 26 s (16 k-points, cell with vacuum) on 4 vCPUs.", "r²SCAN+rVV10+SOC single point with band energies, 2 runs (8 atoms, 25 k-points, cell with vacuum): 85 s (bands at 13 k-points) and 2.2 min (with a search for the band edges over many further k-points) on 16 vCPUs (Intel Xeon).", "Together these used 7.5 vCPU-hours."]}}